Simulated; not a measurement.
{"material": "amorphous SiO₂/largely crystalline HfO₂ with an oxide layer of 50% Al and 50% Ba", "family": "dipole layers between amorphous silica and largely crystalline hafnia", "design": {"dopant": "Ba", "codopant": "Al", "share": 50}, "added_cations_1e14_per_cm2": {"Al": 3.63, "Ba": 3.63}, "method": "Learned potentials made this structure. NEP89 quenched the two films, and PET-MAD relaxed them, and then, with every mass set to 25 u, melted the middle of the stack at 5000 K, held it at 3200 K for 4.5 ps, cooled it to 1400 K in 9 ps and then to 100 K, and relaxed it. r²SCAN at 500 eV (PAW, Γ point, dipole correction) then relaxed it for up to 12 steps, towards 0.12 eV/Å. Atoms tagged 0 stayed where the potentials put them, and those tagged 2 moved as one body. The undoped stacks' and crystalline oxides' values were calculated beforehand in the DFT code, with the same PAW files. A threshold shift is the vacuum step of a blank, which is the same stack with a layer of HfO₂, less this stack's.", "check_against_measurements": "This method missed its check: for six elements, differences between mean shifts were 0.32 V off, where 0.25 was allowed and predicting no change gives 0.44. That supports a large change's direction, and not its size. The other quantities are unchecked. Measured with Al alone, in other stacks: +40 mV for each 10¹⁴/cm² (Suarez-Segovia et al., IEEE Electron Device Letters), and +0.12 V for 0.56 nm of its oxide (Zheng et al., IEEE Transactions on Electron Devices, 2022). No measured shift was compared for Ba.", "limits": "There is no silicon channel, gate metal or fixed charge, and the layer was put at the interface by hand. The potentials have no explicit long-range electrostatics. PET-MAD's energies favour large dipoles more than r²SCAN's do, so it probably exaggerates differences between layers. The slab's free faces can set its gap. The melt's height is fixed by an assumed volume for each oxide, which the added thickness mostly repeats.", "note": "This is one small glass. Its step scatters from glass to glass by 0.6 to 1.2 V, depending on the layer, so only the mean of many is a prediction. A state's shares are as the DFT code divides it among the atoms, and another division would give other shares.", "zero_of_the_shifts": "The blank only adds HfO₂ to HfO₂, which should shift nothing, yet its vacuum step lies 0.26 ± 0.05 V from that of the stack with no layer, for an unknown cause. So the zero of these shifts is unsure by about that much, and those from the blank were mostly more negative than the measured ones.", "threshold_shift_of_all_cells_V": {"mean": -0.695, "standard_error": 0.081, "cells": 128, "mean_from_the_stack_with_no_layer": -0.43}, "r2SCAN": {"vacuum_step_hafnia_less_silica_eV": -2.358, "slab_gap_eV": 3.024, "highest_filled_state_shares": {"Si": 0.05, "O": 0.94, "Hf": 0.0, "Ba": 0.02, "Al": 0.0}, "lowest_empty_state_shares": {"Si": 0.0, "O": 0.4, "Hf": 0.6, "Ba": 0.0, "Al": 0.0}, "threshold_shift_V": 0.85, "largest_force_left_eV_per_angstrom": 0.118, "dopants": {"Al": {"effective_coordination_number": 4.16, "oxygen_bond_angstrom": 1.783, "share_of_its_oxygens_on_Si": 0.33, "share_of_its_oxygens_on_Hf": 0.67}, "Ba": {"effective_coordination_number": 5.89, "oxygen_bond_angstrom": 2.752, "share_of_its_oxygens_on_Si": 0.58, "share_of_its_oxygens_on_Hf": 0.5}}, "Si_O_Si_bridges": 41, "oxygens_on_one_Si": 14, "O_O_bonds": 0}, "structure_from_the_learned_potentials": {"cell_angstrom": [10.5, 10.5, 29.0], "elements": "Si O O O O O O Si O Si O O Si O Si Si O O O O O O O Si O Si Si Si O Si O O Si O Si O O O Si Si O O O O O O Si Si O O O O O O Si Si O O O O O Si Si O O O O Si O Si O Si O Hf Hf O Hf Hf Hf O O Hf Hf O O Hf Hf O Hf O O O O O O O Hf O Hf Hf O O O Hf O O O O O O Hf O O Hf O O O Hf O O O Hf O O O Hf O Hf O O O O O O O Hf Hf O Hf Hf O O O O O Ba O O Al O O O O Ba Al O O Ba O Al Ba Al", "tags": "000101010101000101100110101010011100000101101001111000110010110010111110122221212221221211212122211112212211221111111222222112211121212112212111111111111111111111", "positions_angstrom": [[4.192, 7.309, 6.315], [10.113, 2.678, 6.991], [5.676, 0.878, 5.193], [2.599, 1.318, 13.444], [7.445, 2.252, 6.698], [2.368, 7.606, 10.464], [2.158, 2.069, 6.469], [4.34, 4.773, 10.879], [2.629, 6.923, 6.087], [1.674, 5.545, 12.227], [1.363, 6.406, 8.415], [3.273, 5.284, 11.986], [7.486, 5.762, 8.649], [6.693, 7.176, 8.536], [5.198, 10.013, 6.012], [8.137, 0.358, 9.83], [8.448, 8.192, 6.448], [7.63, 5.284, 10.226], [9.448, 5.898, 17.886], [10.499, 6.681, 6.048], [5.989, 3.708, 5.325], [2.003, 1.721, 11.026], [1.388, 10.063, 15.921], [3.377, 1.341, 7.265], [0.095, 5.069, 15.732], [1.363, 6.176, 6.787], [6.542, 3.958, 16.661], [5.959, 2.256, 6.075], [3.783, 3.427, 10.128], [1.162, 3.162, 7.151], [6.44, 9.789, 7.033], [7.586, 5.838, 12.939], [0.973, 6.836, 9.916], [8.986, 0.321, 11.179], [8.837, 1.728, 7.295], [5.156, 6.067, 5.955], [8.263, 9.516, 8.851], [6.666, 4.734, 7.695], [5.213, 7.354, 9.153], [7.085, 5.958, 14.51], [4.788, 8.552, 5.408], [1.236, 4.53, 13.381], [4.75, 5.95, 9.848], [4.737, 2.256, 7.175], [6.511, 0.446, 10.146], [1.644, 3.34, 8.706], [6.424, 5.077, 6.101], [5.628, 9.912, 11.075], [6.755, 5.152, 17.705], [0.929, 5.38, 10.804], [7.99, 3.338, 12.191], [8.926, 6.031, 7.966], [8.643, 1.626, 8.903], [3.774, 10.405, 6.681], [2.757, 0.602, 12.022], [7.275, 4.668, 11.729], [4.245, 7.67, 7.912], [7.83, 5.786, 5.6], [5.21, 8.594, 10.205], [1.404, 4.589, 6.464], [0.052, 7.699, 16.269], [9.778, 6.293, 16.332], [8.938, 6.659, 6.455], [8.978, 0.225, 6.683], [6.932, 10.42, 16.082], [2.813, 1.052, 8.762], [3.782, 7.997, 12.829], [2.586, 2.42, 9.665], [1.366, 7.1, 12.736], [2.426, 8.151, 11.994], [5.659, 4.382, 11.737], [8.029, 9.513, 7.241], [5.041, 3.446, 16.952], [9.568, 1.435, 23.381], [4.32, 9.269, 22.28], [0.822, 7.83, 23.804], [6.069, 1.434, 23.381], [9.503, 10.418, 19.531], [9.568, 6.685, 23.38], [4.735, 9.661, 20.11], [2.57, 8.152, 21.987], [7.818, 9.272, 22.283], [2.57, 6.681, 23.377], [1.903, 9.708, 12.029], [0.816, 5.389, 23.746], [0.819, 4.018, 22.278], [9.549, 6.91, 19.61], [7.814, 5.391, 23.753], [3.603, 3.067, 18.253], [0.811, 9.403, 20.139], [7.82, 2.584, 23.807], [6.4, 8.518, 17.594], [6.07, 2.904, 21.992], [7.854, 1.278, 19.214], [7.82, 7.833, 23.807], [4.318, 7.83, 23.806], [7.818, 4.021, 22.281], [2.365, 7.068, 18.041], [8.264, 8.889, 16.559], [5.85, 1.001, 19.973], [4.734, 6.78, 19.656], [2.569, 2.902, 21.986], [4.317, 2.58, 23.805], [2.343, 1.515, 15.457], [7.814, 0.142, 23.756], [9.557, 0.182, 21.796], [10.191, 7.669, 10.235], [3.161, 9.615, 17.888], [0.822, 2.58, 23.805], [2.565, 0.177, 21.795], [2.719, 5.98, 19.607], [5.702, 0.871, 18.016], [6.819, 4.476, 15.12], [6.283, 5.148, 19.644], [4.453, 4.193, 19.96], [4.291, 0.854, 15.513], [2.44, 3.482, 15.8], [0.82, 9.268, 22.279], [9.568, 8.156, 21.992], [6.064, 0.181, 21.795], [0.816, 0.139, 23.748], [4.319, 4.019, 22.278], [2.566, 5.427, 21.794], [2.4, 1.592, 17.656], [2.672, 6.442, 15.152], [6.069, 6.682, 23.38], [6.063, 5.43, 21.794], [6.1, 8.227, 19.539], [0.504, 1.242, 19.339], [3.944, 8.557, 15.617], [4.32, 0.139, 23.751], [7.618, 9.488, 20.25], [6.07, 8.155, 21.992], [0.227, 1.753, 15.189], [9.557, 5.431, 21.794], [4.89, 9.952, 16.728], [2.313, 0.274, 19.375], [9.569, 2.906, 21.992], [2.569, 1.432, 23.378], [2.121, 8.187, 16.508], [4.319, 5.388, 23.75], [9.149, 9.585, 14.898], [0.824, 6.346, 20.12], [9.251, 8.578, 18.473], [6.454, 9.632, 12.411], [10.316, 3.213, 17.756], [7.521, 6.793, 19.94], [5.772, 6.835, 14.597], [7.446, 1.126, 17.422], [7.685, 3.967, 20.228], [8.307, 6.708, 15.5], [7.614, 2.732, 16.775], [4.282, 0.328, 11.524], [8.987, 8.458, 12.219], [1.741, 4.9, 15.056], [3.909, 1.648, 19.777], [2.154, 4.321, 18.67], [10.247, 2.343, 12.43], [9.188, 0.272, 17.252], [10.253, 0.175, 15.707], [6.291, 1.344, 13.662], [4.108, 7.3, 14.391]]}, "structure_after_r2SCAN": {"cell_angstrom": [10.5, 10.5, 29.0], "elements": "Si O O O O O O Si O Si O O Si O Si Si O O O O O O O Si O Si Si Si O Si O O Si O Si O O O Si Si O O O O O O Si Si O O O O O O Si Si O O O O O Si Si O O O O Si O Si O Si O Hf Hf O Hf Hf Hf O O Hf Hf O O Hf Hf O Hf O O O O O O O Hf O Hf Hf O O O Hf O O O O O O Hf O O Hf O O O Hf O O O Hf O O O Hf O Hf O O O O O O O Hf Hf O Hf Hf O O O O O Ba O O Al O O O O Ba Al O O Ba O Al Ba Al", "tags": "000101010101000101100110101010011100000101101001111000110010110010111110122221212221221211212122211112212211221111111222222112211121212112212111111111111111111111", "positions_angstrom": [[4.192, 7.309, 6.315], [10.113, 2.678, 6.991], [5.676, 0.878, 5.193], [2.564, 1.34, 13.325], [7.445, 2.252, 6.698], [2.295, 7.617, 10.408], [2.158, 2.069, 6.469], [4.335, 4.76, 10.849], [2.629, 6.923, 6.087], [1.669, 5.507, 12.182], [1.363, 6.406, 8.415], [3.276, 5.278, 11.959], [7.486, 5.762, 8.649], [6.693, 7.176, 8.536], [5.198, 10.013, 6.012], [8.12, 0.36, 9.814], [8.448, 8.192, 6.448], [7.635, 5.236, 10.19], [9.469, 5.768, 17.699], [10.499, 6.681, 6.048], [5.989, 3.708, 5.325], [1.943, 1.693, 10.96], [1.328, 9.945, 15.663], [3.377, 1.341, 7.265], [0.075, 4.907, 15.561], [1.363, 6.176, 6.787], [6.489, 3.805, 16.408], [5.959, 2.256, 6.075], [3.779, 3.403, 10.127], [1.162, 3.162, 7.151], [6.44, 9.789, 7.033], [7.631, 5.751, 12.818], [0.916, 6.818, 9.89], [8.952, 0.295, 11.172], [8.837, 1.728, 7.295], [5.156, 6.067, 5.955], [8.263, 9.516, 8.851], [6.666, 4.734, 7.695], [5.213, 7.354, 9.153], [7.064, 5.836, 14.352], [4.788, 8.552, 5.408], [1.255, 4.418, 13.278], [4.756, 5.946, 9.841], [4.737, 2.256, 7.175], [6.492, 0.461, 10.117], [1.644, 3.34, 8.706], [6.424, 5.077, 6.101], [5.598, 9.922, 11.032], [6.821, 5.008, 17.404], [0.914, 5.363, 10.769], [7.936, 3.23, 12.092], [8.926, 6.031, 7.966], [8.643, 1.626, 8.903], [3.774, 10.405, 6.681], [2.715, 0.58, 11.93], [7.264, 4.586, 11.648], [4.245, 7.67, 7.912], [7.83, 5.786, 5.6], [5.202, 8.595, 10.186], [1.404, 4.589, 6.464], [0.035, 7.55, 16.012], [9.776, 6.148, 16.144], [8.938, 6.659, 6.455], [8.978, 0.225, 6.683], [6.87, 10.262, 15.807], [2.813, 1.052, 8.762], [3.781, 7.952, 12.678], [2.578, 2.415, 9.646], [1.351, 7.062, 12.697], [2.384, 8.127, 11.933], [5.645, 4.342, 11.711], [8.029, 9.513, 7.241], [5.001, 3.34, 16.805], [9.499, 1.234, 23.051], [4.252, 9.068, 21.95], [0.753, 7.629, 23.474], [6.0, 1.232, 23.051], [9.424, 10.288, 19.226], [9.499, 6.484, 23.05], [4.656, 9.496, 19.806], [2.501, 7.951, 21.657], [7.749, 9.07, 21.953], [2.501, 6.48, 23.047], [1.874, 9.686, 12.003], [0.747, 5.188, 23.416], [0.75, 3.817, 21.948], [9.492, 6.831, 19.379], [7.745, 5.19, 23.423], [3.434, 2.966, 17.975], [0.732, 9.223, 19.818], [7.751, 2.383, 23.477], [6.338, 8.34, 17.301], [6.001, 2.703, 21.662], [7.775, 1.121, 18.936], [7.752, 7.632, 23.477], [4.25, 7.629, 23.476], [7.749, 3.82, 21.951], [2.314, 6.832, 17.708], [8.193, 8.721, 16.286], [5.753, 0.885, 19.685], [4.662, 6.614, 19.358], [2.5, 2.7, 21.656], [4.248, 2.38, 23.475], [2.254, 1.382, 15.309], [7.746, -0.059, 23.426], [9.488, -0.019, 21.466], [10.113, 7.616, 10.183], [3.087, 9.435, 17.617], [0.753, 2.379, 23.475], [2.496, -0.024, 21.465], [2.624, 5.852, 19.342], [5.642, 0.692, 17.75], [6.711, 4.333, 14.863], [6.212, 4.977, 19.311], [4.377, 4.035, 19.648], [4.209, 0.769, 15.334], [2.423, 3.364, 15.794], [0.751, 9.067, 21.949], [9.499, 7.955, 21.662], [5.996, -0.02, 21.465], [0.747, -0.062, 23.418], [4.25, 3.818, 21.948], [2.497, 5.226, 21.464], [2.291, 1.41, 17.453], [2.708, 6.258, 14.956], [6.001, 6.481, 23.05], [5.994, 5.229, 21.464], [6.026, 8.056, 19.234], [0.428, 1.097, 19.124], [3.888, 8.43, 15.354], [4.251, -0.062, 23.421], [7.573, 9.287, 19.94], [6.001, 7.954, 21.662], [0.151, 1.653, 15.016], [9.488, 5.23, 21.464], [4.842, 9.811, 16.434], [2.252, 0.104, 19.107], [9.5, 2.705, 21.662], [2.5, 1.231, 23.048], [2.085, 8.051, 16.247], [4.25, 5.187, 23.42], [9.11, 9.438, 14.661], [0.793, 6.372, 19.91], [9.192, 8.442, 18.165], [6.397, 9.655, 12.38], [10.145, 3.058, 17.548], [7.444, 6.613, 19.64], [5.776, 6.745, 14.423], [7.366, 0.954, 17.144], [7.578, 3.758, 19.904], [8.278, 6.547, 15.35], [7.519, 2.544, 16.449], [4.238, 0.33, 11.434], [8.861, 8.389, 12.111], [1.747, 4.751, 14.952], [3.836, 1.511, 19.484], [1.961, 4.139, 18.576], [10.214, 2.291, 12.341], [9.117, 0.143, 16.991], [10.188, 0.045, 15.464], [6.237, 1.458, 13.462], [4.1, 7.144, 14.181]]}, "run_times": ["melt and quench of 2 cells with the learned potential PET-MAD, 64 runs (162 atoms): 2,515 to 5,271 s each on 4 vCPUs (AMD EPYC, Intel Xeon).", "r²SCAN relaxation, 128 runs (162 atoms): 84 to 915 s each on 16 vCPUs (AMD EPYC, Intel Xeon).", "HSE06 single point, 4 runs (162 atoms): 379 to 1,149 s each on 16 vCPUs (AMD EPYC, Intel Xeon)."]}